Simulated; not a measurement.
{"formula": "Ti2IrPdCu2In2", "space_group": "P-4m2", "property": "orbital make-up of the electronic states", "method": {"name": "r²SCAN, with Löwdin's projections of the states", "program": "our DFT code", "known_error": "In our tests on 61 crystals, our DFT code and VASP agreed within 0.05 eV on a centre and 1 point on a share nine times in ten, but another choice of orbitals often changes a share by 10 to 60% of itself, and typically moves a centre by 0.1 eV, or by 0.3 for an early metal's d and 0.7 for a metal's p."}, "notes": ["Our DFT code projects the states on free atoms' orbitals, made orthogonal by Löwdin's method, and our own script averages over energy, so counts and shares are approximate.", "A shell's centre is the mean energy of the middle 80% of its filled states, over all its element's atoms, and its marks are the means around their 10% and 90% points. Its count includes its share of the bonds, so a formally empty shell has one too.", "Energies are from the Fermi level, and states are counted down to −12 eV, or −17 for Ti 3d, In 5s and In 5p. A shell may have gaps between its marks, so its centre is a mean and needn't be a level. Weight in a distant band can pull a mark far out, and the centre too.", "Densities of states are of both spins, and are converged to about 5%, except beside narrow peaks and in dips. Those at the Fermi level are averaged over about 0.1 eV, so beside a steep edge they take in its tail.", "The rest of the states lies in shells that aren't named, such as most elements' outer s, or in no orbital, as between the atoms. Most metals' empty p shells aren't projected on, so their neighbours' counts and shares take in part of that weight.", "These states are calculated without spin–orbit coupling, which would split In 5p and Ir 5d."], "structure": {"cell": {"a": 4.435, "c": 6.35}, "sites": [["Ti", "2g", 0, 0.5, 0.2355], ["Ir", "1a", 0, 0, 0], ["Pd", "1c", 0.5, 0.5, 0.5], ["Cu", "1b", 0.5, 0.5, 0], ["Cu", "1d", 0, 0, 0.5], ["In", "2g", 0, 0.5, 0.7427]], "relaxed_in": "r²SCAN", "starting_structure": "a calculated one from the Open Quantum Materials Database"}, "values": {"filled_shells": {"Ti 3d": {"electrons_per_atom": 2.9, "centre_eV": -2.03, "lower_mark_eV": -4.9, "upper_mark_eV": -0.2}, "Ir 5d": {"electrons_per_atom": 8.1, "centre_eV": -3.05, "lower_mark_eV": -4.7, "upper_mark_eV": -1.4}, "Pd 4d": {"electrons_per_atom": 9.3, "centre_eV": -3.68, "lower_mark_eV": -4.9, "upper_mark_eV": -2.3}, "Cu 3d": {"electrons_per_atom": 9.7, "centre_eV": -3.28, "lower_mark_eV": -4.2, "upper_mark_eV": -2.3}, "In 5s": {"electrons_per_atom": 1.2, "centre_eV": -6.78, "lower_mark_eV": -8.7, "upper_mark_eV": -2.1}, "In 5p": {"electrons_per_atom": 2.7, "centre_eV": -3.42, "lower_mark_eV": -6.1, "upper_mark_eV": -0.6}}, "states_at_the_fermi_level_per_eV_per_atom": 0.57, "mean_states_per_eV_per_atom_in_ranges_from_the_fermi_level": {"−1.5 to 0 eV": 0.58, "−0.3 to 0 eV": 0.66, "0 to 0.3 eV": 0.5, "0 to 1.5 eV": 0.8}, "shares_at_the_fermi_level_percent": {"Ti 3d": 58, "In 5p": 13, "Ir 5d": 10, "Cu 3d": 9, "Pd 4d": 3, "In 5s": 1, "the rest": 7}, "states_at_the_fermi_level_per_eV_per_atom_of_its_element": {"Ti 3d": 1.33, "Ir 5d": 0.43, "Pd 4d": 0.12, "Cu 3d": 0.21, "In 5s": 0.021, "In 5p": 0.29}}, "ground_state": {"method": "r²SCAN", "program": "our DFT code", "energy_above_hull_meV_per_atom": 73, "magnetic_order": "none"}, "notes_on_the_results": {"notes": ["Within 1.5 eV of the Fermi level the density of states, per eV and atom and averaged over about 0.1 eV, is highest (1.67) at +1.25 eV. Within 1.5 eV of the Fermi level it is lowest (0.21) at +0.40 eV."]}, "run_times": {"this_property": ["Our DFT code, r²SCAN single point with density of states (8 atoms, 384 k-points, 2,475-point k-mesh for the density of states): 28 s on 16 vCPUs (AMD EPYC)."]}}